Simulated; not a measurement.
{"formula": "Y3ScMg2", "space_group": "P4/mmm", "property": "magnetic moments under pressure", "method": {"name": "r²SCAN, from cells of slightly less and more volume with the shape and atoms relaxed, at 0 K", "program": "dft", "known_error": "In our tests of r²SCAN on three strongly magnetic metals, the net moment's fall with pressure was within 12% of the measured one in two of them, but three times too small in YFe₂, and in 29 crystals whose d ln m/d ln V was 1 or more, another meta-GGA found no magnetic order in half, and typically differed by a factor of two in the rest."}, "notes": ["The remaining notes are on the crystal's structure and ground state.", "r²SCAN can give a metal moments that are too large, or that the real one lacks, and can choose the wrong order."], "caution": "Some of these results are doubtful; see the notes after them.", "values": {"log_moment_slope_with_log_volume": 0.39, "hydrostatic_bulk_modulus_GPa": 44.3}, "structure": {"cell": {"a": 3.75, "c": 12.074}, "sites": [["Y", "1a", 0, 0, 0], ["Y", "2g", 0, 0, 0.3279], ["Sc", "1d", 0.5, 0.5, 0.5], ["Mg", "2h", 0.5, 0.5, 0.1635]], "relaxed_in": "r²SCAN", "starting_structure": "a calculated one from the Alexandria database"}, "ground_state": {"method": "r²SCAN", "program": "dft", "energy_above_hull_meV_per_atom": 29, "magnetic_order": "antiferromagnetic"}, "notes_on_the_results": {"notes": ["With 2% less and more volume (steps of 0.02 in ln V), and the shape and atoms relaxed, in the same magnetic order, the pressure changes by +0.91 and −0.86 GPa, which is a bulk modulus of 44.3 GPa. Each 1% of volume changes a by 0.36% and c by 0.29%.", "The integral of the spin density's size, which is 0.41 μB per atom, changes by −0.98% when squeezed and by +0.60% when stretched, so d ln m/d ln V is 0.39.", "Its elastic constants didn't settle whether the structure is mechanically stable, and these results are for it with its symmetry kept."]}, "run_times": {"this_property": ["r²SCAN relaxation in a fixed cell, 7 runs (24 atoms, 128 k-points, spin-polarised): from 35 s (1 step) to 1.8 min (2 steps) on 16 vCPUs, summing to 9.1 min."]}}